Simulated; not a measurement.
{"formula": "Cu5Mn2O10", "space_group": "P-1", "property": "altermagnetism and spin splitting", "method": {"name": "r²SCAN+U (U = 3 eV on Cu and 1.7 eV on Mn)", "program": "dft", "known_error": "Its classing of a given order agreed with a second analysis for all 137 antiferromagnets in our tests, so it is as sure as the calculated order and structure."}, "notes": ["The remaining notes are on the crystal's structure and ground state.", "In our tests on ten oxides and oxychlorides of divalent Cu, the gap in r²SCAN with a U missed measured ones by 0.4 eV on average, and was from 1.0 too narrow to 0.4 too wide.", "r²SCAN+U can choose the wrong magnetic order, or give one to a crystal that really has none.", "Where Cu is beyond divalent, the gap and the moments can be false: r²SCAN with a U gave both to LaCuO₃, whose films are paramagnetic metals (Wang et al., arXiv:2504.07369, 2025)."], "structure": {"cell": {"a": 5.239, "b": 5.303, "c": 7.746, "alpha": 91.37, "beta": 97.51, "gamma": 110.73}, "sites": [["Cu", "1a", 0, 0, 0], ["Cu", "2i", 0.2417, 0.1235, 0.6442], ["Cu", "2i", 0.4259, 0.7269, 0.9274], ["Mn", "2i", 0.1401, 0.4486, 0.2931], ["O", "2i", 0.1221, 0.1644, 0.3985], ["O", "2i", 0.1596, 0.4953, 0.742], ["O", "2i", 0.2341, 0.3825, 0.094], ["O", "2i", 0.3086, 0.0344, 0.8845], ["O", "2i", 0.3836, 0.7233, 0.3887]], "relaxed_in": "r²SCAN+U (U = 3 eV on Cu and 1.7 eV on Mn)", "starting_structure": "a calculated one from the Open Quantum Materials Database"}, "values": {"is_altermagnet": false, "largest_spin_moment_within_a_sphere_μB": 1.5}, "ground_state": {"method": "r²SCAN+U", "program": "dft", "energy_above_hull_meV_per_atom": 152, "magnetic_order": "antiferromagnetic"}, "notes_on_the_results": {"notes": ["In the calculated order, spins are parallel out to 2.88 Å, and opposed in all of the Cu3–Cu3 pairs at 2.98 Å and in all of the Cu2–Cu2 pairs at 3.03 Å. An element's sites are numbered as they come in the structure. The real crystal's pattern can be another.", "It isn't an altermagnet, since a translation takes one spin's atoms to the other's, which makes the two spins' bands the same at every k-point. None of the orders that were searched is one."]}}